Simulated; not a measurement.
{"formula": "C8H8N18O8", "space_group": "P-1", "property": "relaxed structure and formation energy", "method": {"name": "r²SCAN+rVV10", "program": "dft", "known_error": "On molecular and organic crystals with hydrogen in our tests, none with a Hubbard U, it put 14 formation energies 0.1 eV per atom below their measured enthalpies, and made volumes 5% too small, on average. Its competing phases and elements may have used any of our builds. Put on one zero, their energies agreed within 0.13 meV per atom in nine of ten, but about one magnetic run in fifty ended in another state."}, "notes": ["The hull is built from a list of measured and predicted phases of these elements, in the same method. Most of those were relaxed by a learned potential and then loosely by DFT, which in a few left the potential's cell as it was.", "The cohesive energy is relative to free atoms, and not to free molecules.", "An organic compound can lie far above the hull and still keep, since its bonds change only over high barriers.", "The groups are judged by their atoms' distances, and leave out bonds to metals.", "A label such as C1 counts that element's sites, in the structure's order.", "The formation energy is relative to graphite, H₂ molecules, O₂ molecules and N₂ molecules.", "Our list of phases has no other structure of this formula, so none was compared."], "caution": "Some of these results are doubtful; see the notes after them.", "structure": {"cell": {"a": 7.411, "b": 7.641, "c": 7.954, "alpha": 75.36, "beta": 76, "gamma": 74.8}, "sites": [["C", "2i", 0.0117, 0.4642, 0.4218], ["C", "2i", 0.1117, 0.3268, 0.2147], ["C", "2i", 0.2656, 0.9012, 0.5749], ["C", "2i", 0.3593, 0.7671, 0.3618], ["H", "2i", 0.0276, 0.0595, 0.6844], ["H", "2i", 0.2103, 0.9922, 0.8058], ["H", "2i", 0.2635, 0.4226, 0.6496], ["H", "2i", 0.4656, 0.2171, 0.3364], ["O", "2i", 0.1781, 0.1828, 0.9813], ["O", "2i", 0.2256, 0.761, 0.1346], ["O", "2i", 0.399, 0.1421, 0.1328], ["O", "2i", 0.5037, 0.5819, 0.1625], ["N", "2i", 0.0646, 0.5916, 0.8073], ["N", "2i", 0.1264, 0.5029, 0.6735], ["N", "2i", 0.1673, 0.3554, 0.3517], ["N", "2i", 0.167, 1.0058, 0.6913], ["N", "2i", 0.2068, 0.8808, 0.4352], ["N", "2i", 0.2381, 0.2092, 0.1006], ["N", "2i", 0.3639, 0.699, 0.2077], ["N", "2i", 0.4469, 0.8013, 0.5763], ["N", "2i", 0.4922, 0.2864, 0.5608]], "relaxed_in": "r²SCAN+rVV10", "before_relaxation": {"source": "a measured one from the Crystallography Open Database", "space_group": "P-1", "cell": {"a": 7.539, "b": 7.872, "c": 7.974, "alpha": 75.47, "beta": 76.76, "gamma": 73.51}, "sites": [["C", "2i", 0.0102, 0.4639, 0.4224], ["C", "2i", 0.1069, 0.3278, 0.2175], ["C", "2i", 0.2688, 0.897, 0.5718], ["C", "2i", 0.3588, 0.7673, 0.3592], ["H", "2i", 0.049, 0.052, 0.683], ["H", "2i", 0.215, 0.98, 0.783], ["H", "2i", 0.257, 0.427, 0.646], ["H", "2i", 0.479, 0.215, 0.352], ["O", "2i", 0.1717, 0.1857, 0.9836], ["O", "2i", 0.2217, 0.7674, 0.1314], ["O", "2i", 0.3931, 0.1436, 0.1353], ["O", "2i", 0.4982, 0.5873, 0.1569], ["N", "2i", 0.0683, 0.593, 0.8056], ["N", "2i", 0.1284, 0.5043, 0.6699], ["N", "2i", 0.1658, 0.3562, 0.3525], ["N", "2i", 0.172, 0.9996, 0.6895], ["N", "2i", 0.2072, 0.8791, 0.4337], ["N", "2i", 0.2323, 0.2111, 0.1025], ["N", "2i", 0.3603, 0.7029, 0.2038], ["N", "2i", 0.4488, 0.7989, 0.5728], ["N", "2i", 0.4919, 0.2874, 0.5665]]}}, "values": {"formation_energy_eV_per_atom": -0.074, "energy_above_hull_meV_per_atom": 479, "cohesive_energy_eV_per_atom": 4.59, "band_gap_eV": 1.9, "gap_is_direct": false, "least_direct_gap_eV": 1.91, "density_g_per_cm3": 1.95, "volume_Å3_per_atom": 9.83, "magnetic_order": "none", "covalent_groups_of_non_metals_per_formula_unit": {"C4H2N8O4": 1, "C2H3N5O2": 2}, "dimensions_of_bonding": 0, "is_polar": false, "nearest_neighbours_Å": {"H–N": 1.01, "O–N": 1.22, "C–N": 1.31}, "neighbours": {"C1": "2 N at 1.32 and 1.35 Å and 1 C at 1.44 Å", "C2, C3 and C4": "3 N at 1.31 to 1.44 Å", "H1": "1 N at 1.02 Å, facing 1 N at 2.07 Å (N–H···N 153°)", "H2 and H4": "1 N at 1.01 to 1.02 Å, facing 1 O at 2.05 to 2.19 Å (N–H···O 134 to 151°)", "H3": "1 N at 1.04 Å, facing 1 N at 1.82 Å (N–H···N 168°)", "O1, O2, O3 and O4": "1 N at 1.22 to 1.23 Å", "N1 and N9": "1 C at 1.31 to 1.32 Å and 1 N at 1.33 to 1.35 Å (C–N–N 101 to 102°)", "N2 and N8": "1 H at 1.02 to 1.04 Å, 1 N at 1.33 to 1.35 Å and 1 C at 1.35 to 1.36 Å (N–N–C 110°)", "N3 and N5": "2 C at 1.32 to 1.34 Å (101 to 102° apart)", "N4": "2 H at 1.01 and 1.02 Å (119° apart) and 1 C at 1.33 Å", "N6 and N7": "2 O at 1.22 to 1.23 Å (125 to 126° apart) and 1 C at 1.44 Å"}, "lowest_mixture_of_other_formulas": [{"formula": "C3H3O3N3", "space_group": "C2/c", "share_of_atoms": 0.762, "formation_energy_eV_per_atom": -0.711, "structure_is_from": "the Materials Project"}, {"formula": "N2", "space_group": "P4_2/mnm", "share_of_atoms": 0.238, "formation_energy_eV_per_atom": -0.047, "structure_is_from": "the Materials Project"}], "energy_above_that_mixture_meV_per_atom": 479}, "measured": ["Measured at 85 K: a = 7.539 Å, b = 7.872 Å, c = 7.974 Å, α = 75.47°, β = 76.76° and γ = 73.51° (Bennion et al., Crystal Growth & Design, 2015; COD 4513118). The relaxed volume is 4.6% smaller. In the measured cell, the relaxed fractional coordinates put every atom but H within 0.07 Å of its measured place, and every H within 0.22 Å. A measured place of H is often rough, above all where it was found with X-rays, which hardly see H and put it too near the atom that it is bonded to.", "Measured: volume 10.31 Å³/atom (85 K, diffraction)."], "notes_on_the_results": {"notes": ["DFT reaches this structure both by itself and after a learned potential has taken the relaxation's first steps. No distortion of lower symmetry was looked for, except any that an order of spins or orbitals brings, so the crystal may be unstable against one.", "The strongest bonds, judged by their lengths, form separate C₄H₂O₄N₈ and C₂H₃O₂N₅ groups, and the shortest contact between those is H–N at 1.82 Å. Between atoms other than H it is O–O at 2.82 Å.", "No moments survive from a start with parallel spins.", "The band gap is indirect, from the zone-boundary point k = (0, 0, 0.5) to a point near k = (0.33, 0.24, 0.17). The least direct gap lies at Γ. Here k is in the reciprocal axes of the conventional cell.", "In our tests on crystals of molecules, so narrow a gap in r²SCAN+rVV10 was typically 25 to 40% narrower than HSE06's, which may itself be too narrow."]}, "run_times": {"relaxation_and_ground_state": ["The learned potential PET-MAD, first guess at the structure, which DFT may not use (42 atoms): 38 s on 4 vCPUs (AMD EPYC).", "r²SCAN+rVV10 single point, 2 runs (42 atoms, 3×3×3 k-mesh, spin-polarised): 13 to 15 s each on 16 vCPUs (AMD EPYC).", "r²SCAN+rVV10 relaxation, 5 runs (42 atoms): from 9 s (3×3×3 k-mesh, 2 steps) to 38 s (3×3×3 k-mesh, 15 steps) on 16 vCPUs (AMD EPYC), summing to 1.8 min.", "r²SCAN+rVV10 single point with band energies, 2 runs (42 atoms, 3×3×3 k-mesh): 9 s (bands at 44 k-points) and 16 s (bands at 125 k-points) on 16 vCPUs (AMD EPYC).", "Together these used 45 vCPU-minutes."]}}